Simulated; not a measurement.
{"formula": "Ca2Zn4In3Al", "space_group": "P-4m2", "property": "Bader charges", "method": {"name": "r²SCAN, with Bader's analysis of the density", "program": "our DFT code", "known_error": "In our tests on over 100 crystals, our DFT code's and VASP's mean charges of an element differed by 0.01 e in the median, and by about 0.3 e at most, in perchlorates, where our DFT code's match a calculation with all the electrons."}, "notes": ["Sites are numbered by element in the order of the structure's list, and are given only where an element's atoms differ by 0.05 e or more.", "A Bader charge is not an oxidation state: in a salt it's usually smaller, and in an alloy it also counts how the atoms share the space.", "Our own script averages the atoms' charges, and gives any maximum of the density on a bond between two like atoms of a non-metal or metalloid to those atoms.", "Electrons between the atoms, as in an electride, count as an atom's unless the density has a maximum there."], "values": {"mean_charges_e": {"Ca": 1.4, "Zn": -0.46, "In": -0.47, "Al": 0.45}, "charges_of_unlike_sites_e": {"Zn1": -0.15, "Zn2": -0.15, "Zn3": -0.77, "In1": -0.33, "In2": -0.54}, "mean_basin_volumes_Å3": {"Ca": 15.4, "Zn": 21.2, "In": 27.5, "Al": 18.1}}, "structure": {"cell": {"a": 4.287, "c": 11.758}, "sites": [["Ca", "2g", 0, 0.5, 0.2562], ["Zn", "1a", 0, 0, 0], ["Zn", "1b", 0.5, 0.5, 0], ["Zn", "2g", 0, 0.5, 0.6379], ["In", "1c", 0.5, 0.5, 0.5], ["In", "2g", 0, 0.5, 0.8601], ["Al", "1d", 0, 0, 0.5]], "relaxed_in": "r²SCAN", "starting_structure": "a calculated one from the Alexandria database"}, "ground_state": {"method": "r²SCAN", "program": "our DFT code", "energy_above_hull_meV_per_atom": 75, "magnetic_order": "none"}, "run_times": {"this_property": ["Our DFT code, r²SCAN single point with Bader charges (10 atoms, 384 k-points): 36 s on 4 vCPUs (AMD EPYC)."]}}